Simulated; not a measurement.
{"step": "HCl* → Cl* + H*", "covered_by": "P*, 6 in the cell, or 6.2 a nm²", "face": "CsCl-type RuSi(110)", "about": "Part of a network of reactions for the thermal atomic layer deposition of RuSi on itself. The slab was cut from the crystal at rev-vdW-DF2's lattice (a = 2.931 Å), and is 6.3 Å thick, with its lowest 50% of atoms held and Ru and Si outermost. In rev-vdW-DF2 it had the lowest surface energy of 8 endings of 5 low-index faces that aren't polar, each in its smallest cell, at chemical potentials midway between those of the film's equilibria with its two neighbouring solids. In rev-vdW-DF2's tests of this slab with Cl, CO and an adatom, a finer k-mesh than the energies' moved an energy of adsorption by up to 0.03 eV (1.5%), a wider cell (where the site was the same) by 0.02 eV (1.1%), and more held layers by 0.04 eV (2.2%), where the percentages are of those energies' mean size. The film is taken to be this form of the crystal, though it may grow in another, or be amorphous.", "method": "Plane-wave PAW DFT in our DFT code. rev-vdW-DF2 made the structures and vibrations, from starts that learned potentials proposed, and r²SCAN+rVV10, optB88-vdW and RPBE are single points on those structures. optB88-vdW is close kin to rev-vdW-DF2, so their agreement shows little. RPBE has no dispersion, so it binds large fragments too weakly, to the slab and to each other. A star marks what is adsorbed. Energies are electronic, with no zero-point energy unless they say so. PET-MAD ran with D3 dispersion. The slab is Ru32Si32, with its lowest 32 atoms held, in a cell of 0.97 nm² by 22.5 Å, with a dipole correction. Its k-mesh is 2×2 shifted for structures and 3×3 for energies, which are extrapolated from a Gaussian smearing of 0.2 eV. Each energy had a search for lower electronic states. rev-vdW-DF2's also tested for a magnet, and the other methods have spin only where it found one. In a bond or a structure the slab's atoms are marked (s) and the layer's (l), and z is from the slab's highest atom under the layer alone. Atoms count as bonded within 1.22 times the sum of their covalent radii plus 0.1 Å, and hollows of different stacking aren't told apart. Wavenumbers are with the slab held still, so by the reduced mass the stretch of a bond to one of its atoms is too low, by up to about half where that atom is much the lighter. The layer is held still too, so the stretch of a heavy atom's bond to one of its light atoms can be several times too low. The layer serves as the surface. Its atoms stay near their places in the lowest arrangement found in which all touch the slab, and none of the slab's moves by over about 1.8 Å. Each energy is taken against that layer alone. Whatever the equation names is added to the whole layer. Whether such a layer would form, or last at a process's temperature, isn't tested here. Each reactant and product is at its lowest found, in a cell of its own with the whole layer.", "the_layer_alone_in_rev-vdW-DF2": {"copies_by_their_bonds": {"P to 2 Ru and 1 Si": 6}, "contacts_of_bonding_length_between_copies": {"P–P": 3}}, "search": "The learned potential PET-MAD began 18 scans and 40 guesses with the bonds half made, and refined the lowest. DFT tried 3 of its lowest paths, and a lower one may exist. Moves between sites are taken to be faster than the step.", "known_errors": ["Against 15 barriers of small molecules on Ru, Rh, Ir and NiAl, derived from measurements (three are those of functionals that match molecular beams, one of them RPBE), the mean absolute error was 0.41 eV (46% of the mean size) in rev-vdW-DF2, 0.50 (55%) in r²SCAN+rVV10, 0.35 (39%) in optB88-vdW and 0.16 (18%) in RPBE. On average rev-vdW-DF2 put the 7 from the gas 0.56 eV (77%) too low, the 5 splittings on the surface 0.29 eV (31%) too low and the 3 recombinations 0.28 eV (22%) too high. In rev-vdW-DF2, 29 differences between them of over 0.2 eV (0.87 on average) were 58% off, and 86% had the right sign. So rev-vdW-DF2 missed our pass mark (0.2 eV and 25%, with differences under 50% off and 85% right in sign). RPBE met it. Trends between faces are barely tested. No measured case had a halogen, a precursor or a large ligand, or was on Mo or a silicide.", "That check is of clean faces. Among spectators only two values were checked, water's binding among O on Ru and CO's barrier to burning among O on Rh (with 0.44 of a layer, against the measured 0.5), and the mean absolute error was 0.18 eV (20% of the mean size) in rev-vdW-DF2, 0.33 (37%) in r²SCAN+rVV10, 0.18 (21%) in optB88-vdW and 0.27 (30%) in RPBE. These are too few for a pass.", "A lower arrangement may exist. A fragment that is no step's reactant has seldom had such a start.", "Of 161 random states and tops on covered faces, a search twice as long from another seed found one lower by over 0.1 eV for 29 (18%), by 1.12 eV at most, and only a higher one for 25. It found one for 1 of the 2 that had none.", "In 14 random cases with no spin in the narrower cells, VASP's r²SCAN+rVV10 gave the saddles' heights over their two ends within 0.008 eV of this program's on average (1.0% of their mean size), and 0.04 eV at worst."], "outcome": "The top is a saddle that was converged on DFT's forces, with a negative curvature along its mode. DFT relaxations from its two sides gave the structures before and after it. Those could stop at 0.05 eV/Å, so either may be a shelf and no true minimum.", "top_above_the_reactants_eV": {"covered": {"rev-vdW-DF2": 0.26, "r²SCAN+rVV10": 0.35, "optB88-vdW": 0.25, "RPBE": 0.44, "range": "0.19 eV, 58% of their mean size (0.10 eV without RPBE)"}, "clean": {"rev-vdW-DF2": 0.06, "r²SCAN+rVV10": 0.13, "optB88-vdW": 0.08, "RPBE": 0.15}}, "top_above_the_free_molecule_eV": {"covered": {"rev-vdW-DF2": -0.01, "r²SCAN+rVV10": 0.06, "optB88-vdW": -0.06, "RPBE": 0.54, "range": "0.60 eV, 358% of their mean size (0.12 eV without RPBE)", "signs": "differ"}, "clean": {"rev-vdW-DF2": -0.19, "r²SCAN+rVV10": -0.2, "optB88-vdW": -0.17, "RPBE": 0.33}}, "top_above_the_products_eV": {"covered": {"rev-vdW-DF2": 0.76, "r²SCAN+rVV10": 0.76, "optB88-vdW": 0.83, "RPBE": 0.7, "range": "0.13 eV, 17% of their mean size (0.07 eV without RPBE)"}, "clean": {"rev-vdW-DF2": 0.8, "r²SCAN+rVV10": 0.88, "optB88-vdW": 0.8, "RPBE": 0.74}}, "reaction_energy_eV": {"covered": {"rev-vdW-DF2": -0.49, "r²SCAN+rVV10": -0.41, "optB88-vdW": -0.58, "RPBE": -0.26, "range": "0.32 eV, 74% of their mean size (0.17 eV without RPBE)", "signs": "agree"}, "clean": {"rev-vdW-DF2": -0.74, "r²SCAN+rVV10": -0.75, "optB88-vdW": -0.72, "RPBE": -0.59}}, "rise_of_the_top_from_the_clean_face_eV": {"rev-vdW-DF2": 0.19, "r²SCAN+rVV10": 0.25, "optB88-vdW": 0.11, "RPBE": 0.21, "range": "0.14 eV, 74% of their mean size (0.14 eV without RPBE)", "signs": "agree"}, "rates": {"about": "By transition-state theory, at kT/h over the highest in free energy of the top and the two sides, with no tunnelling, diffusion or count of equivalent paths. Where two fragments meet, a constant is per site, and is to be multiplied by both coverages. The adsorbate's atoms vibrate harmonically on a rigid slab, with imaginary modes and those under 50 cm⁻¹ raised to that, which understates the entropy of what is loosely bound. They leave out the layer's own vibrations and the entropy of its arrangements.", "°C": [200, 300, 400], "forward": {"rev-vdW-DF2_zero_point_change_to_the_top_eV": -0.07, "rev-vdW-DF2_prefactor_over_the_top_at_300_°C_per_s": "3.1e+11", "log10_rate_constant_per_s": {"rev-vdW-DF2": [9.4, 9.8, 10.0], "r²SCAN+rVV10": [8.5, 9.0, 9.4], "optB88-vdW": [9.6, 9.9, 10.1], "RPBE": [7.5, 8.2, 8.7], "range": [2.1, 1.7, 1.4], "range_without_RPBE": [1.1, 0.9, 0.7]}}, "backward": {"rev-vdW-DF2_zero_point_change_to_the_top_eV": -0.07, "rev-vdW-DF2_prefactor_over_the_top_at_300_°C_per_s": "6.5e+12", "log10_rate_constant_per_s": {"rev-vdW-DF2": [5.4, 6.7, 7.7], "r²SCAN+rVV10": [5.4, 6.7, 7.6], "optB88-vdW": [4.7, 6.2, 7.2], "RPBE": [6.0, 7.2, 8.1], "range": [1.3, 1.0, 0.9], "range_without_RPBE": [0.7, 0.5, 0.5]}}, "from_the_gas": {"about": "Of an ideal gas that is trapped at every collision, and then either leaves or takes this step, on 15 sites a nm².", "collisions_per_site_and_s_at_10_Pa": [13000.0, 12000.0, 11000.0], "log10_chance_per_collision": {"rev-vdW-DF2": [-2.3, -2.3, -2.3], "r²SCAN+rVV10": [-2.9, -2.8, -2.7], "optB88-vdW": [-1.7, -1.8, -1.9], "RPBE": [-8.0, -7.0, -6.3], "range": [6.3, 5.2, 4.4], "range_without_RPBE": [1.2, 1.0, 0.8]}}}, "in_rev-vdW-DF2": {"apart": {"HCl*": "no bond to the slab", "Cl*": "Cl to 1 Si", "H*": "H to 1 Ru"}, "along_the_path": {"before": {"eV_against_the_top_on_the_structures_mesh": -0.29, "parting_Cl1–H2_Å": 1.31, "bonded": "no bond to the slab"}, "top": {"eV_against_the_top_on_the_structures_mesh": 0.0, "parting_Cl1–H2_Å": 1.53, "bonded": "Cl to 1 Si; H to 1 P"}, "after": {"eV_against_the_top_on_the_structures_mesh": -0.6, "parting_Cl1–H2_Å": 2.67, "bonded": "Cl to 1 Si; H to 1 P"}}, "at_the_top": {"bonds_to_the_slab_Å": {"Cl1–Si(s)": [2.53], "H2–P(l)": [1.74]}, "own_bonds_Å": {"Cl1–H2": 1.53}, "bader_charge_e": -0.21, "bader_charges_e": {"Cl1": -0.44, "H2": 0.23}, "work_function_eV": {"the_layer_alone": 5.25, "with_it": 5.2}, "wavenumbers_cm-1": "333i 82 165 372 601 985", "structure_Å": "Cl1 0.00 0.00 3.02; H2 1.21 -0.92 2.86; Si(s) -0.11 0.00 0.49; P(l) 2.27 -1.72 1.74"}}, "notes": ["HCl* is bound differently on the clean face (Cl to 1 Ru), so the two faces' values are of unlike states."], "notes_on_the_results": {"doubts": ["Cl* moves an atom of the slab or the layer by 0.83 Å, so it doesn't simply lie on the face as that was cut."]}, "run_times": ["a search for a fragment's layers with the learned potential PET-MAD (84 atoms): 1,433 s on 16 vCPUs (AMD EPYC).", "anneals by molecular dynamics, and relaxations with a learned potential, and not DFT (70 atoms): 105 s on one shared H100.", "relaxations with a learned potential, and not DFT (70 atoms): 1 s on one shared H100.", "rev-vdW-DF2 relaxation of a slab in our DFT code, 5 runs (70 atoms): 43 to 67 s each on 16 vCPUs (AMD EPYC, Intel Xeon).", "rev-vdW-DF2 single point on a slab in our DFT code, with a search for lower electronic states, 3 runs (70 to 72 atoms): 11 to 193 s each on 16 vCPUs (AMD EPYC).", "a search for a fragment's poses with the learned potential PET-MAD (72 atoms): 96 s on 16 vCPUs (AMD EPYC).", "a search for a step's saddles with the learned potential PET-MAD (72 atoms): 405 s on 16 vCPUs (AMD EPYC).", "rev-vdW-DF2 search for a saddle and its ends in our DFT code, with the learned potential PET-MAD choosing the steps (72 atoms): 450 s on 16 vCPUs (AMD EPYC).", "r²SCAN+rVV10 single point on a slab in our DFT code, with a search for lower electronic states, 2 runs (70 to 72 atoms): 79 to 119 s each on 16 vCPUs (AMD EPYC).", "optB88-vdW single point on a slab in our DFT code, with a search for lower electronic states, 2 runs (70 to 72 atoms): 34 to 48 s each on 16 vCPUs (AMD EPYC, Intel Xeon).", "RPBE single point on a slab in our DFT code, with a search for lower electronic states, 2 runs (70 to 72 atoms): 27 to 50 s each on 16 vCPUs (AMD EPYC, Intel Xeon).", "rev-vdW-DF2 force constants of an adsorbate by finite differences in our DFT code (72 atoms): 118 s on 16 vCPUs (AMD EPYC)."]}